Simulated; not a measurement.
{"formula": "Tb3Mn3Ga2Si", "space_group": "P-62m", "property": "electric field gradients and quadrupole couplings", "method": {"name": "r²SCAN", "program": "our DFT code", "known_error": "In our tests on 74 crystals, none a known magnet or with a U, 83 quadrupole couplings lay typically 10% from the measured ones, but small ones can be far off, and in four salts with nearly degenerate d orbitals Fe's Mössbauer splittings were mostly 1.6 to 3 times too large."}, "notes": ["The gradients are for atoms at rest. Vzz is the tensor's principal value of largest size. A coupling is the size of eQVzz/h, for the isotope's tabulated quadrupole moment Q (Stone, IAEA, INDC(NDS)-0833, 2021).", "In our tests on five metals of lanthanides with 4f in the core, each relaxed in both codes, our DFT code's and VASP's gradients at atoms other than the lanthanide and Pt differed by up to a quarter, and small ones and their asymmetries by more.", "Any hyperfine field from the 4f moments of Tb is left out.", "The remaining notes are on the crystal's structure and ground state.", "Tb is calculated as trivalent, with its 4f electrons held in the core, so their moment and levels are left out. Its PAW file is pslibrary's, regenerated with an added f projector that was set by agreement with VASP.", "r²SCAN can give a metal moments that are too large, or that the real one lacks, and can choose the wrong order.", "r²SCAN's large moments on Mn made several metals' volumes over 5% too large in our tests."], "caution": "Some of these results are doubtful; see the notes after them.", "structure": {"cell": {"a": 7.107, "c": 4.157}, "sites": [["Tb", "3f", 0.4163, 0, 0], ["Mn", "3g", 0.7701, 0, 0.5], ["Ga", "2d", "1/3", "2/3", 0.5], ["Si", "1a", 0, 0, 0]], "relaxed_in": "r²SCAN", "starting_structure": "a calculated one from the Materials Project"}, "values": {"sites": {"Tb": {"Vzz_1e21_V_per_m2": null}, "Mn": {"Vzz_1e21_V_per_m2": 3.28, "asymmetry": 0.82, "isotope": "55Mn", "quadrupole_coupling_size_MHz": 26.2, "highest_NQR_line_MHz": 7.13}, "Ga": {"Vzz_1e21_V_per_m2": 3.1, "asymmetry": 0.9, "isotope": "69Ga", "quadrupole_coupling_size_MHz": 12.8, "highest_NQR_line_MHz": 7.24}, "Si": {"Vzz_1e21_V_per_m2": -0.7, "asymmetry": 0.42}}}, "ground_state": {"method": "r²SCAN", "program": "our DFT code", "energy_above_hull_meV_per_atom": 30, "magnetic_order_without_4f_moments": "antiferromagnetic"}, "notes_on_the_results": {"notes": ["In 10²¹ V/m², Vzz comes out as +9.34 (asymmetry 0.63) at Tb. That isn't given as a value, since the 4f electrons are frozen as a round shell, which leaves out their own gradient.", "By Löwdin's projections, Ga's p orbital along the axis of Vzz holds 0.95 electrons, and the two across it 0.96 each on average. These counts move charge from anions to cations, so they compare only between sites with like neighbours, and to about 0.03 electron. In our tests an imbalance of under 0.2 electron followed the gradient poorly.", "At Mn and Si, a coarser mesh of k-points may change the gradient by up to a quarter, or by 0.04 × 10²¹ V/m² where it is small.", "The gradients are those of the magnetic state, whose order, uneven filling of the orbitals or slight distortion can give a site a gradient or an asymmetry that the structure's symmetry forbids. Where it makes a site's atoms differ, the largest is given. Vzz runs from ±1.54 to 3.10 at Ga, from −7.75 to +9.34 at Tb and from −2.92 to +3.28 at Mn. An NQR line leaves out the hyperfine field of that order, which would split it.", "Where the asymmetry is near 1, Vzz's sign and axis say little.", "The remaining notes are on the crystal's structure and ground state.", "The crystal lies 30 meV per atom above another structure of this formula, one from the Materials Project in space group P-6.", "A non-collinear magnetic order, of which none was calculated, is likely to be lower.", "In its magnetic order, a distortion strains the crystal by up to 0.7% and shifts atoms by up to 0.03 Å, which is averaged out in the structure that is given."]}, "run_times": {"this_property": ["Our DFT code, r²SCAN single point with electric field gradients, 2 runs (18 atoms, spin-polarised): 1.7 min (240 k-points) and 2.6 min (528 k-points) on 16 vCPUs (AMD EPYC).", "Our DFT code, r²SCAN single point (18 atoms, 288 k-points, spin-polarised): 2.0 min on 16 vCPUs (AMD EPYC).", "Together these used 1.7 vCPU-hours."]}}